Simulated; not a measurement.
{"material": "amorphous Si₀.₈P₀.₂O₂.₁ on GaN", "family": "amorphous insulators on GaN and silicon carbide", "design": {"channel": "GaN", "host": "Si", "guest": "P", "share": 0.2, "nitrogen": 0}, "what": "one periodic stack of amorphous Si₀.₈P₀.₂O₂.₁ and GaN(0001), with two interfaces", "formula": "Ga120H18N120O93P8Si32", "method": "Quenched from the melt with the learned potential PET-MAD, and partly relaxed in r²SCAN with the channel's inner planes held. The barriers use this stack's line-up, HSE06 edges for the channel, and dielectric-dependent PBE0 edges for the vibrating glass. The channel is two mirrored halves, whose backs are capped with hydrogen and face each other across a gap.", "check_against_measurements": {"summary": "Barriers for holes were compared with 18 photoemission values from three groups, mostly of simple oxides on GaN. A change of insulator within one group's values was 0.63 eV off, against 1.03 eV for predicting no change, but among the metal oxides alone it was hardly better than predicting no change. Barriers for electrons failed the same check (1.6 eV off, no better than no change), and oxynitrides, the interface's own dipole and the other properties are unchecked.", "properties": {"barrier for holes": {"bar": "missed, with an error in a change of 0.63 eV, where 0.5 was allowed and predicting no change gives 1.03", "least_change_taken_as_resolved": "0.65 eV"}}, "failed": {"barrier for electrons": "an error in a change of 1.63 eV, against a bar of 0.50 and 1.60 for predicting no change"}}, "known_limit": "Against 12 measured cases on GaN and SiC, ten of this method's conduction edges were within about 0.8 eV, as often high as low. MgO's was about 3 eV too low, and that of an oxide of Al and Ti 1.5 eV too high. So a change in the barrier for electrons between insulators was no better than predicting none.", "caveats": ["By our own rule, a cell is partly crystallised if its cations' strongest Bragg peak is over half a perfect crystal's. Glassy ones have 0.15 to 0.4 of it, and some lie between.", "The hybrid's gaps of these glasses can miss those of real films by about 2 eV either way. Silica's is 9.9 eV against a measured 8.9 (Afanas'ev and Stesmans, 2000), and MgO's barriers on GaN are 2.3 eV for holes and 0.1 for electrons, against a measured 1.2 and 2.8 (Supardan and colleagues, 2019)."], "against_photoemission": "This very pair wasn't compared. In the check's SiO₂ on GaN, the barrier for holes is within 0.1 eV of the median of 2 series of measurements (whose values span 1.2 eV). This design may miss by another amount.", "quench_ps": 13.8, "partly_crystallised": false, "strongest_bragg_peak_of_the_cations": 0.23, "barriers_ev": {"electrons": 4.094, "holes": 1.979}, "r2scan_gap_at_one_k_point_ev": 0.96, "largest_force_left_ev_angstrom": 0.069, "structure_from_learned_potential": {"lattice_angstrom": [[9.567, 5.524, 0.0], [-9.567, 5.524, 0.0], [0.0, 0.0, 48.343]], "sites_fractional": [["Ga", 0.9975, 0.4948, 0.5819], ["Ga", 0.1682, 0.8329, 0.5767], ["Ga", 0.9984, 0.0005, 0.5824], ["Ga", 0.1683, 0.3409, 0.5818], ["Ga", 0.3419, 0.6706, 0.5795], ["Ga", 0.3316, 0.1621, 0.5813], ["Ga", 0.4961, 0.4987, 0.578], ["Ga", 0.6678, 0.836, 0.5803], ["Ga", 0.5048, 0.9986, 0.5805], ["Ga", 0.6656, 0.3304, 0.5746], ["Ga", 0.8197, 0.6598, 0.5842], ["Ga", 0.8374, 0.1664, 0.5792], ["N", 0.1655, 0.6633, 0.5687], ["N", 0.3359, 0.9968, 0.5666], ["N", 0.1674, 0.1707, 0.5691], ["N", 0.3311, 0.5004, 0.566], ["N", 0.503, 0.8357, 0.5653], ["N", 0.4974, 0.3268, 0.5664], ["N", 0.6647, 0.6674, 0.5668], ["N", 0.8377, 0.0002, 0.5659], ["N", 0.6692, 0.1675, 0.5658], ["N", 0.8339, 0.5007, 0.5686], ["N", 0.9955, 0.8266, 0.5696], ["N", 0.0014, 0.335, 0.5669], ["Ga", 0.1669, 0.6654, 0.5269], ["Ga", 0.335, 0.0004, 0.5263], ["Ga", 0.1661, 0.1674, 0.5279], ["Ga", 0.3323, 0.4997, 0.5263], ["Ga", 0.5011, 0.8339, 0.5262], ["Ga", 0.4984, 0.332, 0.5259], ["Ga", 0.667, 0.6679, 0.5269], ["Ga", 0.8339, 0.9996, 0.5266], ["Ga", 0.667, 0.1654, 0.5258], ["Ga", 0.8351, 0.502, 0.5269], ["Ga", 0.9979, 0.8325, 0.5275], ["Ga", 0.0004, 0.3332, 0.5268], ["N", 0.0, 0.5, 0.5134], ["N", 0.1667, 0.8333, 0.5134], ["N", 0.0, 0.0, 0.5134], ["N", 0.1667, 0.3333, 0.5134], ["N", 0.3333, 0.6667, 0.5134], ["N", 0.3333, 0.1667, 0.5134], ["N", 0.5, 0.5, 0.5134], ["N", 0.6667, 0.8333, 0.5134], ["N", 0.5, 0.0, 0.5134], ["N", 0.6667, 0.3333, 0.5134], ["N", 0.8333, 0.6667, 0.5134], ["N", 0.8333, 0.1667, 0.5134], ["Ga", 0.0, 0.5, 0.4729], ["Ga", 0.1667, 0.8333, 0.4729], ["Ga", 0.0, 0.0, 0.4729], ["Ga", 0.1667, 0.3333, 0.4729], ["Ga", 0.3333, 0.6667, 0.4729], ["Ga", 0.3333, 0.1667, 0.4729], ["Ga", 0.5, 0.5, 0.4729], ["Ga", 0.6667, 0.8333, 0.4729], ["Ga", 0.5, 0.0, 0.4729], ["Ga", 0.6667, 0.3333, 0.4729], ["Ga", 0.8333, 0.6667, 0.4729], ["Ga", 0.8333, 0.1667, 0.4729], ["N", 0.1667, 0.6667, 0.4597], ["N", 0.3333, 1.0, 0.4597], ["N", 0.1667, 0.1667, 0.4597], ["N", 0.3333, 0.5, 0.4597], ["N", 0.5, 0.8333, 0.4597], ["N", 0.5, 0.3333, 0.4597], ["N", 0.6667, 0.6667, 0.4597], ["N", 0.8333, 1.0, 0.4597], ["N", 0.6667, 0.1667, 0.4597], ["N", 0.8333, 0.5, 0.4597], ["N", 0.0, 0.8333, 0.4597], ["N", 1.0, 0.3333, 0.4597], ["Ga", 0.1667, 0.6667, 0.4192], ["Ga", 0.3333, 1.0, 0.4192], ["Ga", 0.1667, 0.1667, 0.4192], ["Ga", 0.3333, 0.5, 0.4192], ["Ga", 0.5, 0.8333, 0.4192], ["Ga", 0.5, 0.3333, 0.4192], ["Ga", 0.6667, 0.6667, 0.4192], ["Ga", 0.8333, 1.0, 0.4192], ["Ga", 0.6667, 0.1667, 0.4192], ["Ga", 0.8333, 0.5, 0.4192], ["Ga", 0.0, 0.8333, 0.4192], ["Ga", 1.0, 0.3333, 0.4192], ["N", 0.0, 0.5, 0.406], ["N", 0.1667, 0.8333, 0.406], ["N", 0.0, 0.0, 0.406], ["N", 0.1667, 0.3333, 0.406], ["N", 0.3333, 0.6667, 0.406], ["N", 0.3333, 0.1667, 0.406], ["N", 0.5, 0.5, 0.406], ["N", 0.6667, 0.8333, 0.406], ["N", 0.5, 0.0, 0.406], ["N", 0.6667, 0.3333, 0.406], ["N", 0.8333, 0.6667, 0.406], ["N", 0.8333, 0.1667, 0.406], ["Ga", 0.0, 0.5, 0.3655], ["Ga", 0.1667, 0.8333, 0.3655], ["Ga", 0.0, 0.0, 0.3655], ["Ga", 0.1667, 0.3333, 0.3655], ["Ga", 0.3333, 0.6667, 0.3655], ["Ga", 0.3333, 0.1667, 0.3655], ["Ga", 0.5, 0.5, 0.3655], ["Ga", 0.6667, 0.8333, 0.3655], ["Ga", 0.5, 0.0, 0.3655], ["Ga", 0.6667, 0.3333, 0.3655], ["Ga", 0.8333, 0.6667, 0.3655], ["Ga", 0.8333, 0.1667, 0.3655], ["N", 0.1667, 0.6667, 0.3523], ["N", 0.3333, 1.0, 0.3523], ["N", 0.1667, 0.1667, 0.3523], ["N", 0.3333, 0.5, 0.3523], ["N", 0.5, 0.8333, 0.3523], ["N", 0.5, 0.3333, 0.3523], ["N", 0.6667, 0.6667, 0.3523], ["N", 0.8333, 1.0, 0.3523], ["N", 0.6667, 0.1667, 0.3523], ["N", 0.8333, 0.5, 0.3523], ["N", 0.0, 0.8333, 0.3523], ["N", 1.0, 0.3333, 0.3523], ["H", 0.3333, 1.0, 0.3312], ["H", 0.1667, 0.1667, 0.3312], ["H", 0.3333, 0.5, 0.3312], ["H", 0.5, 0.8333, 0.3312], ["H", 0.6667, 0.6667, 0.3312], ["H", 0.6667, 0.1667, 0.3312], ["H", 0.8333, 0.5, 0.3312], ["H", 0.0, 0.8333, 0.3312], ["H", 1.0, 0.3333, 0.3312], ["Ga", 0.0048, 0.4957, 0.9975], ["Ga", 0.1647, 0.8364, 0.9988], ["Ga", 0.001, 0.0098, 0.0024], ["Ga", 0.1709, 0.3404, 0.9996], ["Ga", 0.3338, 0.6723, 0.9997], ["Ga", 0.3292, 0.1642, 0.0008], ["Ga", 0.5025, 0.4963, 0.9974], ["Ga", 0.6604, 0.8298, 0.0024], ["Ga", 0.4973, 0.9968, 0.0022], ["Ga", 0.666, 0.3307, 0.0], ["Ga", 0.8399, 0.661, 0.9994], ["Ga", 0.8265, 0.164, 0.0032], ["N", 0.1623, 0.6685, 0.0125], ["N", 0.3282, 0.9977, 0.0133], ["N", 0.1669, 0.1713, 0.0147], ["N", 0.3396, 0.5058, 0.0121], ["N", 0.4954, 0.8318, 0.0155], ["N", 0.498, 0.3296, 0.0128], ["N", 0.6712, 0.6638, 0.0116], ["N", 0.8302, 0.9978, 0.0139], ["N", 0.6638, 0.1652, 0.0154], ["N", 0.836, 0.4946, 0.0129], ["N", 0.9976, 0.8378, 0.012], ["N", 0.9987, 0.3282, 0.0132], ["Ga", 0.1658, 0.6668, 0.053], ["Ga", 0.3322, 0.9993, 0.0537], ["Ga", 0.1672, 0.168, 0.0543], ["Ga", 0.335, 0.5013, 0.0529], ["Ga", 0.4986, 0.8329, 0.0547], ["Ga", 0.4999, 0.333, 0.0533], ["Ga", 0.6672, 0.6653, 0.053], ["Ga", 0.833, 0.9997, 0.0544], ["Ga", 0.6661, 0.1668, 0.0547], ["Ga", 0.8342, 0.4987, 0.0533], ["Ga", 0.9999, 0.8335, 0.0534], ["Ga", 0.0006, 0.3336, 0.0536], ["N", 0.0, 0.5, 0.067], ["N", 0.1667, 0.8333, 0.067], ["N", 0.0, 0.0, 0.067], ["N", 0.1667, 0.3333, 0.067], ["N", 0.3333, 0.6667, 0.067], ["N", 0.3333, 0.1667, 0.067], ["N", 0.5, 0.5, 0.067], ["N", 0.6667, 0.8333, 0.067], ["N", 0.5, 0.0, 0.067], ["N", 0.6667, 0.3333, 0.067], ["N", 0.8333, 0.6667, 0.067], ["N", 0.8333, 0.1667, 0.067], ["Ga", 0.0, 0.5, 0.1074], ["Ga", 0.1667, 0.8333, 0.1074], ["Ga", 0.0, 0.0, 0.1074], ["Ga", 0.1667, 0.3333, 0.1074], ["Ga", 0.3333, 0.6667, 0.1074], ["Ga", 0.3333, 0.1667, 0.1074], ["Ga", 0.5, 0.5, 0.1074], ["Ga", 0.6667, 0.8333, 0.1074], ["Ga", 0.5, 0.0, 0.1074], ["Ga", 0.6667, 0.3333, 0.1074], ["Ga", 0.8333, 0.6667, 0.1074], ["Ga", 0.8333, 0.1667, 0.1074], ["N", 0.1667, 0.6667, 0.1207], ["N", 0.3333, 1.0, 0.1207], ["N", 0.1667, 0.1667, 0.1207], ["N", 0.3333, 0.5, 0.1207], ["N", 0.5, 0.8333, 0.1207], ["N", 0.5, 0.3333, 0.1207], ["N", 0.6667, 0.6667, 0.1207], ["N", 0.8333, 1.0, 0.1207], ["N", 0.6667, 0.1667, 0.1207], ["N", 0.8333, 0.5, 0.1207], ["N", 0.0, 0.8333, 0.1207], ["N", 1.0, 0.3333, 0.1207], ["Ga", 0.1667, 0.6667, 0.1612], ["Ga", 0.3333, 1.0, 0.1612], ["Ga", 0.1667, 0.1667, 0.1612], ["Ga", 0.3333, 0.5, 0.1612], ["Ga", 0.5, 0.8333, 0.1612], ["Ga", 0.5, 0.3333, 0.1612], ["Ga", 0.6667, 0.6667, 0.1612], ["Ga", 0.8333, 1.0, 0.1612], ["Ga", 0.6667, 0.1667, 0.1612], ["Ga", 0.8333, 0.5, 0.1612], ["Ga", 0.0, 0.8333, 0.1612], ["Ga", 1.0, 0.3333, 0.1612], ["N", 0.0, 0.5, 0.1744], ["N", 0.1667, 0.8333, 0.1744], ["N", 0.0, 0.0, 0.1744], ["N", 0.1667, 0.3333, 0.1744], ["N", 0.3333, 0.6667, 0.1744], ["N", 0.3333, 0.1667, 0.1744], ["N", 0.5, 0.5, 0.1744], ["N", 0.6667, 0.8333, 0.1744], ["N", 0.5, 0.0, 0.1744], ["N", 0.6667, 0.3333, 0.1744], ["N", 0.8333, 0.6667, 0.1744], ["N", 0.8333, 0.1667, 0.1744], ["Ga", 0.0, 0.5, 0.2149], ["Ga", 0.1667, 0.8333, 0.2149], ["Ga", 0.0, 0.0, 0.2149], ["Ga", 0.1667, 0.3333, 0.2149], ["Ga", 0.3333, 0.6667, 0.2149], ["Ga", 0.3333, 0.1667, 0.2149], ["Ga", 0.5, 0.5, 0.2149], ["Ga", 0.6667, 0.8333, 0.2149], ["Ga", 0.5, 0.0, 0.2149], ["Ga", 0.6667, 0.3333, 0.2149], ["Ga", 0.8333, 0.6667, 0.2149], ["Ga", 0.8333, 0.1667, 0.2149], ["N", 0.1667, 0.6667, 0.2281], ["N", 0.3333, 1.0, 0.2281], ["N", 0.1667, 0.1667, 0.2281], ["N", 0.3333, 0.5, 0.2281], ["N", 0.5, 0.8333, 0.2281], ["N", 0.5, 0.3333, 0.2281], ["N", 0.6667, 0.6667, 0.2281], ["N", 0.8333, 1.0, 0.2281], ["N", 0.6667, 0.1667, 0.2281], ["N", 0.8333, 0.5, 0.2281], ["N", 0.0, 0.8333, 0.2281], ["N", 1.0, 0.3333, 0.2281], ["H", 0.3333, 1.0, 0.2492], ["H", 0.1667, 0.1667, 0.2492], ["H", 0.3333, 0.5, 0.2492], ["H", 0.5, 0.8333, 0.2492], ["H", 0.6667, 0.6667, 0.2492], ["H", 0.6667, 0.1667, 0.2492], ["H", 0.8333, 0.5, 0.2492], ["H", 0.0, 0.8333, 0.2492], ["H", 1.0, 0.3333, 0.2492], ["O", 0.8502, 0.345, 0.8863], ["O", 0.3671, 0.3134, 0.7429], ["O", 0.1043, 0.3394, 0.8229], ["O", 0.0647, 0.1341, 0.6641], ["Si", 0.8102, 0.8288, 0.697], ["O", 0.2721, 0.389, 0.6789], ["P", 0.5224, 0.9104, 0.7895], ["O", 0.8579, 0.0903, 0.7531], ["O", 0.4569, 0.3493, 0.8228], ["O", 0.5539, 0.8778, 0.9153], ["Si", 0.642, 0.7158, 0.8635], ["O", 0.7898, 0.5212, 0.7505], ["O", 0.6415, 0.8984, 0.8035], ["O", 0.8824, 0.8614, 0.667], ["O", 0.7739, 0.7388, 0.8826], ["O", 0.9068, 0.6282, 0.9643], ["O", 0.3864, 0.6974, 0.6157], ["O", 0.9572, 0.7516, 0.9187], ["O", 0.326, 0.6932, 0.9624], ["P", 0.3214, 0.6129, 0.7835], ["O", 0.1696, 0.1791, 0.9197], ["O", 0.7874, 0.137, 0.9631], ["O", 0.1477, 0.9546, 0.6581], ["O", 0.6955, 0.0168, 0.6608], ["O", 0.506, 0.033, 0.9656], ["Si", 0.4256, 0.2085, 0.749], ["O", 0.6238, 0.8514, 0.9674], ["O", 0.6179, 0.1392, 0.9187], ["Si", 0.6418, 0.1573, 0.9519], ["O", 0.4956, 0.6611, 0.8798], ["Si", 0.5888, 0.9033, 0.6826], ["O", 0.7045, 0.5196, 0.9147], ["P", 0.0952, 0.452, 0.6378], ["O", 0.4378, 0.8027, 0.6679], ["O", 0.6065, 0.053, 0.7739], ["Si", 0.5907, 0.0143, 0.8971], ["O", 0.1686, 0.3964, 0.619], ["O", 0.103, 0.115, 0.7554], ["O", 0.9059, 0.3919, 0.8349], ["O", 0.0807, 0.4662, 0.9648], ["O", 0.6912, 0.8709, 0.8518], ["Si", 0.7739, 0.1663, 0.7628], ["O", 0.4256, 0.0863, 0.6611], ["O", 0.9904, 0.4737, 0.6206], ["O", 0.0231, 0.7369, 0.7292], ["O", 0.4346, 0.4489, 0.9115], ["O", 0.6056, 0.3527, 0.6407], ["Si", 0.3324, 0.7436, 0.6417], ["O", 0.4795, 0.1493, 0.7252], ["Si", 0.8899, 0.2239, 0.8902], ["Si", 0.537, 0.2493, 0.6671], ["Si", 0.4385, 0.4471, 0.6837], ["O", 0.5532, 0.0206, 0.6167], ["O", 0.2197, 0.2056, 0.8507], ["P", 0.892, 0.6273, 0.7173], ["O", 0.7861, 0.6823, 0.7102], ["O", 0.3832, 0.0969, 0.8375], ["Si", 0.9401, 0.2879, 0.8167], ["O", 0.0114, 0.2339, 0.8711], ["Si", 0.3217, 0.1979, 0.828], ["O", 0.4242, 0.9148, 0.8128], ["O", 0.5566, 0.5494, 0.6617], ["Si", 0.6037, 0.499, 0.6336], ["O", 0.8114, 0.9553, 0.9294], ["Si", 0.7185, 0.9967, 0.8314], ["Si", 0.8304, 0.645, 0.897], ["Si", 0.1971, 0.5831, 0.9439], ["O", 0.1798, 0.591, 0.7843], ["O", 0.6797, 0.3917, 0.85], ["P", 0.0251, 0.7208, 0.9439], ["O", 0.7089, 0.5005, 0.8002], ["Si", 0.8939, 0.1059, 0.9434], ["O", 0.1321, 0.8488, 0.96], ["Si", 0.6924, 0.0169, 0.6273], ["Si", 0.6183, 0.1536, 0.713], ["Si", 0.1066, 0.2748, 0.6802], ["Si", 0.6166, 0.4622, 0.8292], ["Si", 0.3631, 0.5262, 0.8949], ["O", 0.6587, 0.8173, 0.6954], ["O", 0.752, 0.6051, 0.6194], ["O", 0.0315, 0.3517, 0.663], ["O", 0.2275, 0.1559, 0.8001], ["O", 0.4696, 0.9763, 0.8734], ["O", 0.8683, 0.5115, 0.6994], ["O", 0.8306, 0.1565, 0.6165], ["O", 0.6853, 0.8744, 0.6167], ["O", 0.5776, 0.5397, 0.7629], ["O", 0.2628, 0.5506, 0.9165], ["O", 0.8728, 0.1197, 0.8248], ["P", 0.1581, 0.0439, 0.7762], ["O", 0.55, 0.4745, 0.9621], ["O", 0.1949, 0.5943, 0.6521], ["O", 0.3385, 0.5368, 0.7566], ["O", 0.2675, 0.1311, 0.9639], ["O", 0.1009, 0.6493, 0.9307], ["O", 0.8674, 0.2779, 0.7866], ["O", 0.578, 0.993, 0.7082], ["O", 0.5652, 0.3077, 0.7688], ["O", 0.2984, 0.0661, 0.7624], ["O", 0.406, 0.6107, 0.8068], ["O", 0.9162, 0.9554, 0.7171], ["Si", 0.8358, 0.4301, 0.8605], ["O", 0.4751, 0.5338, 0.7124], ["Si", 0.1526, 0.307, 0.853], ["O", 0.6244, 0.6888, 0.9298], ["Si", 0.0192, 0.9815, 0.6512], ["O", 0.6301, 0.6041, 0.8406], ["O", 0.4711, 0.4549, 0.6138], ["O", 0.3038, 0.0996, 0.6163], ["O", 0.6904, 0.3101, 0.9631], ["O", 0.2659, 0.4436, 0.869], ["Si", 0.6471, 0.839, 0.9356], ["P", 0.1917, 0.1974, 0.9494], ["P", 0.6678, 0.4711, 0.7692], ["O", 0.2755, 0.8493, 0.6318], ["O", 0.0173, 0.1053, 0.9636], ["O", 0.896, 0.5866, 0.8738], ["O", 0.6402, 0.0902, 0.8352], ["O", 0.7419, 0.23, 0.7359], ["O", 0.0498, 0.2321, 0.7122], ["O", 0.2346, 0.3383, 0.9635], ["Si", 0.4358, 0.4826, 0.7436], ["O", 0.433, 0.7916, 0.7702], ["O", 0.7465, 0.0781, 0.8835], ["Si", 0.2909, 0.0003, 0.6415], ["O", 0.9428, 0.2301, 0.9216], ["Si", 0.9818, 0.0989, 0.7335], ["O", 0.455, 0.3099, 0.6854], ["Si", 0.4737, 0.0208, 0.8408], ["Si", 0.5751, 0.5249, 0.9306], ["O", 0.0579, 0.9043, 0.7854], ["O", 0.6569, 0.2428, 0.6851], ["O", 0.9909, 0.9769, 0.6189]]}, "structure_after_r2scan": {"lattice_angstrom": [[9.567, 5.524, 0.0], [-9.567, 5.524, 0.0], [0.0, 0.0, 48.343]], "sites_fractional": [["Ga", 0.9982, 0.4951, 0.582], ["Ga", 0.1693, 0.8338, 0.5774], ["Ga", 0.9985, 0.9991, 0.5828], ["Ga", 0.1687, 0.341, 0.5818], ["Ga", 0.3422, 0.671, 0.5797], ["Ga", 0.3316, 0.1617, 0.5814], ["Ga", 0.4967, 0.499, 0.5781], ["Ga", 0.6682, 0.836, 0.5803], ["Ga", 0.5055, 0.9989, 0.5804], ["Ga", 0.6661, 0.3307, 0.5755], ["Ga", 0.8211, 0.6609, 0.584], ["Ga", 0.8377, 0.1662, 0.5794], ["N", 0.166, 0.6639, 0.5687], ["N", 0.3367, 0.9972, 0.5667], ["N", 0.1669, 0.17, 0.5693], ["N", 0.3315, 0.5008, 0.5661], ["N", 0.5034, 0.8357, 0.5653], ["N", 0.4977, 0.3268, 0.5665], ["N", 0.6652, 0.6676, 0.5668], ["N", 0.8386, 0.0002, 0.5661], ["N", 0.6701, 0.1681, 0.566], ["N", 0.8345, 0.5008, 0.5686], ["N", 0.9966, 0.8269, 0.5694], ["N", 0.0018, 0.335, 0.567], ["Ga", 0.1669, 0.6657, 0.5271], ["Ga", 0.335, 0.0003, 0.5265], ["Ga", 0.1658, 0.1674, 0.5281], ["Ga", 0.3323, 0.4998, 0.5264], ["Ga", 0.5011, 0.8339, 0.5262], ["Ga", 0.4986, 0.3319, 0.5261], ["Ga", 0.6671, 0.668, 0.5269], ["Ga", 0.834, 0.9996, 0.5268], ["Ga", 0.6671, 0.1657, 0.526], ["Ga", 0.8349, 0.5019, 0.5271], ["Ga", 0.9981, 0.8325, 0.5277], ["Ga", 0.0005, 0.3332, 0.527], ["N", 0.0, 0.5, 0.5134], ["N", 0.1667, 0.8333, 0.5134], ["N", 0.0, 0.0, 0.5134], ["N", 0.1667, 0.3333, 0.5134], ["N", 0.3333, 0.6667, 0.5134], ["N", 0.3333, 0.1667, 0.5134], ["N", 0.5, 0.5, 0.5134], ["N", 0.6667, 0.8333, 0.5134], ["N", 0.5, 0.0, 0.5134], ["N", 0.6667, 0.3333, 0.5134], ["N", 0.8333, 0.6667, 0.5134], ["N", 0.8333, 0.1667, 0.5134], ["Ga", 0.0, 0.5, 0.4729], ["Ga", 0.1667, 0.8333, 0.4729], ["Ga", 0.0, 0.0, 0.4729], ["Ga", 0.1667, 0.3333, 0.4729], ["Ga", 0.3333, 0.6667, 0.4729], ["Ga", 0.3333, 0.1667, 0.4729], ["Ga", 0.5, 0.5, 0.4729], ["Ga", 0.6667, 0.8333, 0.4729], ["Ga", 0.5, 0.0, 0.4729], ["Ga", 0.6667, 0.3333, 0.4729], ["Ga", 0.8333, 0.6667, 0.4729], ["Ga", 0.8333, 0.1667, 0.4729], ["N", 0.1667, 0.6667, 0.4597], ["N", 0.3333, 1.0, 0.4597], ["N", 0.1667, 0.1667, 0.4597], ["N", 0.3333, 0.5, 0.4597], ["N", 0.5, 0.8333, 0.4597], ["N", 0.5, 0.3333, 0.4597], ["N", 0.6667, 0.6667, 0.4597], ["N", 0.8333, 1.0, 0.4597], ["N", 0.6667, 0.1667, 0.4597], ["N", 0.8333, 0.5, 0.4597], ["N", 0.0, 0.8333, 0.4597], ["N", 1.0, 0.3333, 0.4597], ["Ga", 0.1667, 0.6667, 0.4192], ["Ga", 0.3333, 1.0, 0.4192], ["Ga", 0.1667, 0.1667, 0.4192], ["Ga", 0.3333, 0.5, 0.4192], ["Ga", 0.5, 0.8333, 0.4192], ["Ga", 0.5, 0.3333, 0.4192], ["Ga", 0.6667, 0.6667, 0.4192], ["Ga", 0.8333, 1.0, 0.4192], ["Ga", 0.6667, 0.1667, 0.4192], ["Ga", 0.8333, 0.5, 0.4192], ["Ga", 0.0, 0.8333, 0.4192], ["Ga", 1.0, 0.3333, 0.4192], ["N", 0.0, 0.5, 0.406], ["N", 0.1667, 0.8333, 0.406], ["N", 0.0, 0.0, 0.406], ["N", 0.1667, 0.3333, 0.406], ["N", 0.3333, 0.6667, 0.406], ["N", 0.3333, 0.1667, 0.406], ["N", 0.5, 0.5, 0.406], ["N", 0.6667, 0.8333, 0.406], ["N", 0.5, 0.0, 0.406], ["N", 0.6667, 0.3333, 0.406], ["N", 0.8333, 0.6667, 0.406], ["N", 0.8333, 0.1667, 0.406], ["Ga", 0.0, 0.5, 0.3655], ["Ga", 0.1667, 0.8333, 0.3655], ["Ga", 0.0, 0.0, 0.3655], ["Ga", 0.1667, 0.3333, 0.3655], ["Ga", 0.3333, 0.6667, 0.3655], ["Ga", 0.3333, 0.1667, 0.3655], ["Ga", 0.5, 0.5, 0.3655], ["Ga", 0.6667, 0.8333, 0.3655], ["Ga", 0.5, 0.0, 0.3655], ["Ga", 0.6667, 0.3333, 0.3655], ["Ga", 0.8333, 0.6667, 0.3655], ["Ga", 0.8333, 0.1667, 0.3655], ["N", 0.1667, 0.6667, 0.3523], ["N", 0.3333, 1.0, 0.3523], ["N", 0.1667, 0.1667, 0.3523], ["N", 0.3333, 0.5, 0.3523], ["N", 0.5, 0.8333, 0.3523], ["N", 0.5, 0.3333, 0.3523], ["N", 0.6667, 0.6667, 0.3523], ["N", 0.8333, 1.0, 0.3523], ["N", 0.6667, 0.1667, 0.3523], ["N", 0.8333, 0.5, 0.3523], ["N", 0.0, 0.8333, 0.3523], ["N", 1.0, 0.3333, 0.3523], ["H", 0.3333, 1.0, 0.3312], ["H", 0.1667, 0.1667, 0.3312], ["H", 0.3333, 0.5, 0.3312], ["H", 0.5, 0.8333, 0.3312], ["H", 0.6667, 0.6667, 0.3312], ["H", 0.6667, 0.1667, 0.3312], ["H", 0.8333, 0.5, 0.3312], ["H", 0.0, 0.8333, 0.3312], ["H", 1.0, 0.3333, 0.3312], ["Ga", 0.0063, 0.4978, 0.9974], ["Ga", 0.1656, 0.8379, 0.9989], ["Ga", 0.0019, 0.0111, 0.0024], ["Ga", 0.1723, 0.3417, 0.9997], ["Ga", 0.3346, 0.6738, 0.9994], ["Ga", 0.3304, 0.1659, 0.0006], ["Ga", 0.5038, 0.4984, 0.9972], ["Ga", 0.6614, 0.8317, 0.0021], ["Ga", 0.4987, 0.9989, 0.0017], ["Ga", 0.6676, 0.3332, 0.0], ["Ga", 0.841, 0.6629, 0.9993], ["Ga", 0.8277, 0.1659, 0.0028], ["N", 0.1635, 0.6703, 0.0125], ["N", 0.3295, 0.9995, 0.0132], ["N", 0.168, 0.1725, 0.0146], ["N", 0.3407, 0.5074, 0.0121], ["N", 0.4963, 0.8337, 0.0153], ["N", 0.4991, 0.3316, 0.0126], ["N", 0.6722, 0.6659, 0.0115], ["N", 0.8315, 0.0001, 0.0138], ["N", 0.6653, 0.1671, 0.0152], ["N", 0.8378, 0.497, 0.0129], ["N", 0.9988, 0.8393, 0.0122], ["N", 0.0002, 0.3301, 0.0131], ["Ga", 0.166, 0.6671, 0.053], ["Ga", 0.3324, 0.9996, 0.0536], ["Ga", 0.1674, 0.1682, 0.0543], ["Ga", 0.3352, 0.5016, 0.0529], ["Ga", 0.4984, 0.8331, 0.0545], ["Ga", 0.4999, 0.3332, 0.0532], ["Ga", 0.6673, 0.6656, 0.0529], ["Ga", 0.833, 1.0, 0.0543], ["Ga", 0.6661, 0.1669, 0.0546], ["Ga", 0.8344, 0.499, 0.0532], ["Ga", 0.9999, 0.8337, 0.0534], ["Ga", 0.0007, 0.3337, 0.0536], ["N", 0.0, 0.5, 0.067], ["N", 0.1667, 0.8333, 0.067], ["N", 0.0, 0.0, 0.067], ["N", 0.1667, 0.3333, 0.067], ["N", 0.3333, 0.6667, 0.067], ["N", 0.3333, 0.1667, 0.067], ["N", 0.5, 0.5, 0.067], ["N", 0.6667, 0.8333, 0.067], ["N", 0.5, 0.0, 0.067], ["N", 0.6667, 0.3333, 0.067], ["N", 0.8333, 0.6667, 0.067], ["N", 0.8333, 0.1667, 0.067], ["Ga", 0.0, 0.5, 0.1074], ["Ga", 0.1667, 0.8333, 0.1074], ["Ga", 0.0, 0.0, 0.1074], ["Ga", 0.1667, 0.3333, 0.1074], ["Ga", 0.3333, 0.6667, 0.1074], ["Ga", 0.3333, 0.1667, 0.1074], ["Ga", 0.5, 0.5, 0.1074], ["Ga", 0.6667, 0.8333, 0.1074], ["Ga", 0.5, 0.0, 0.1074], ["Ga", 0.6667, 0.3333, 0.1074], ["Ga", 0.8333, 0.6667, 0.1074], ["Ga", 0.8333, 0.1667, 0.1074], ["N", 0.1667, 0.6667, 0.1207], ["N", 0.3333, 1.0, 0.1207], ["N", 0.1667, 0.1667, 0.1207], ["N", 0.3333, 0.5, 0.1207], ["N", 0.5, 0.8333, 0.1207], ["N", 0.5, 0.3333, 0.1207], ["N", 0.6667, 0.6667, 0.1207], ["N", 0.8333, 1.0, 0.1207], ["N", 0.6667, 0.1667, 0.1207], ["N", 0.8333, 0.5, 0.1207], ["N", 0.0, 0.8333, 0.1207], ["N", 1.0, 0.3333, 0.1207], ["Ga", 0.1667, 0.6667, 0.1612], ["Ga", 0.3333, 1.0, 0.1612], ["Ga", 0.1667, 0.1667, 0.1612], ["Ga", 0.3333, 0.5, 0.1612], ["Ga", 0.5, 0.8333, 0.1612], ["Ga", 0.5, 0.3333, 0.1612], ["Ga", 0.6667, 0.6667, 0.1612], ["Ga", 0.8333, 1.0, 0.1612], ["Ga", 0.6667, 0.1667, 0.1612], ["Ga", 0.8333, 0.5, 0.1612], ["Ga", 0.0, 0.8333, 0.1612], ["Ga", 1.0, 0.3333, 0.1612], ["N", 0.0, 0.5, 0.1744], ["N", 0.1667, 0.8333, 0.1744], ["N", 0.0, 0.0, 0.1744], ["N", 0.1667, 0.3333, 0.1744], ["N", 0.3333, 0.6667, 0.1744], ["N", 0.3333, 0.1667, 0.1744], ["N", 0.5, 0.5, 0.1744], ["N", 0.6667, 0.8333, 0.1744], ["N", 0.5, 0.0, 0.1744], ["N", 0.6667, 0.3333, 0.1744], ["N", 0.8333, 0.6667, 0.1744], ["N", 0.8333, 0.1667, 0.1744], ["Ga", 0.0, 0.5, 0.2149], ["Ga", 0.1667, 0.8333, 0.2149], ["Ga", 0.0, 0.0, 0.2149], ["Ga", 0.1667, 0.3333, 0.2149], ["Ga", 0.3333, 0.6667, 0.2149], ["Ga", 0.3333, 0.1667, 0.2149], ["Ga", 0.5, 0.5, 0.2149], ["Ga", 0.6667, 0.8333, 0.2149], ["Ga", 0.5, 0.0, 0.2149], ["Ga", 0.6667, 0.3333, 0.2149], ["Ga", 0.8333, 0.6667, 0.2149], ["Ga", 0.8333, 0.1667, 0.2149], ["N", 0.1667, 0.6667, 0.2281], ["N", 0.3333, 1.0, 0.2281], ["N", 0.1667, 0.1667, 0.2281], ["N", 0.3333, 0.5, 0.2281], ["N", 0.5, 0.8333, 0.2281], ["N", 0.5, 0.3333, 0.2281], ["N", 0.6667, 0.6667, 0.2281], ["N", 0.8333, 1.0, 0.2281], ["N", 0.6667, 0.1667, 0.2281], ["N", 0.8333, 0.5, 0.2281], ["N", 0.0, 0.8333, 0.2281], ["N", 1.0, 0.3333, 0.2281], ["H", 0.3333, 1.0, 0.2492], ["H", 0.1667, 0.1667, 0.2492], ["H", 0.3333, 0.5, 0.2492], ["H", 0.5, 0.8333, 0.2492], ["H", 0.6667, 0.6667, 0.2492], ["H", 0.6667, 0.1667, 0.2492], ["H", 0.8333, 0.5, 0.2492], ["H", 0.0, 0.8333, 0.2492], ["H", 1.0, 0.3333, 0.2492], ["O", 0.8533, 0.3548, 0.8861], ["O", 0.3696, 0.3173, 0.7428], ["O", 0.1088, 0.3498, 0.8226], ["O", 0.0516, 0.1274, 0.6628], ["Si", 0.8048, 0.8251, 0.6979], ["O", 0.27, 0.3776, 0.6765], ["P", 0.5301, 0.9187, 0.7895], ["O", 0.8679, 0.0998, 0.7539], ["O", 0.4599, 0.361, 0.8236], ["O", 0.5576, 0.8874, 0.9152], ["Si", 0.6467, 0.7275, 0.8639], ["O", 0.7946, 0.5314, 0.7518], ["O", 0.65, 0.9096, 0.8039], ["O", 0.8785, 0.8534, 0.668], ["O", 0.7783, 0.7507, 0.8831], ["O", 0.9082, 0.6338, 0.964], ["O", 0.3841, 0.6998, 0.6158], ["O", 0.9614, 0.7607, 0.9189], ["O", 0.3272, 0.6955, 0.9623], ["P", 0.3292, 0.6203, 0.7844], ["O", 0.1723, 0.1846, 0.9195], ["O", 0.7893, 0.1424, 0.9628], ["O", 0.1459, 0.9558, 0.659], ["O", 0.6943, 0.0157, 0.6609], ["O", 0.508, 0.0381, 0.9653], ["Si", 0.4315, 0.2153, 0.7492], ["O", 0.6272, 0.8585, 0.9673], ["O", 0.6203, 0.1478, 0.9186], ["Si", 0.6436, 0.1631, 0.9517], ["O", 0.4994, 0.6719, 0.8801], ["Si", 0.5874, 0.9045, 0.6829], ["O", 0.7083, 0.5293, 0.9145], ["P", 0.0955, 0.4514, 0.638], ["O", 0.4357, 0.8056, 0.6682], ["O", 0.6127, 0.0594, 0.7733], ["Si", 0.5941, 0.0237, 0.8969], ["O", 0.1688, 0.3963, 0.619], ["O", 0.1061, 0.1089, 0.7547], ["O", 0.912, 0.4047, 0.8349], ["O", 0.0803, 0.4716, 0.9644], ["O", 0.695, 0.8824, 0.8523], ["Si", 0.7808, 0.174, 0.7626], ["O", 0.4242, 0.09, 0.6607], ["O", 0.9914, 0.4739, 0.6207], ["O", 0.0164, 0.7457, 0.73], ["O", 0.4378, 0.4566, 0.911], ["O", 0.6045, 0.3533, 0.6403], ["Si", 0.3304, 0.7444, 0.6421], ["O", 0.4875, 0.158, 0.7255], ["Si", 0.8938, 0.2344, 0.8901], ["Si", 0.5392, 0.2515, 0.6671], ["Si", 0.4363, 0.4458, 0.6832], ["O", 0.5523, 0.0208, 0.6167], ["O", 0.2194, 0.2117, 0.8501], ["P", 0.886, 0.629, 0.7197], ["O", 0.7758, 0.6795, 0.712], ["O", 0.3875, 0.1068, 0.8367], ["Si", 0.9448, 0.2995, 0.8166], ["O", 0.017, 0.2475, 0.8712], ["Si", 0.3254, 0.2082, 0.8278], ["O", 0.4316, 0.9245, 0.8125], ["O", 0.5549, 0.55, 0.6615], ["Si", 0.6033, 0.5004, 0.6336], ["O", 0.8136, 0.9614, 0.929], ["Si", 0.724, 0.0082, 0.8318], ["Si", 0.8343, 0.6555, 0.8969], ["Si", 0.198, 0.5875, 0.9435], ["O", 0.1902, 0.6038, 0.7863], ["O", 0.685, 0.4032, 0.8497], ["P", 0.0273, 0.7263, 0.9439], ["O", 0.7084, 0.5143, 0.8002], ["Si", 0.8964, 0.1122, 0.943], ["O", 0.1349, 0.853, 0.9602], ["Si", 0.6907, 0.0158, 0.6275], ["Si", 0.6235, 0.1584, 0.7129], ["Si", 0.1037, 0.269, 0.6794], ["Si", 0.6196, 0.4738, 0.8296], ["Si", 0.3667, 0.5348, 0.8945], ["O", 0.6541, 0.8155, 0.6955], ["O", 0.751, 0.605, 0.619], ["O", 0.0308, 0.3505, 0.663], ["O", 0.2377, 0.1721, 0.799], ["O", 0.474, 0.9856, 0.873], ["O", 0.8638, 0.5136, 0.7016], ["O", 0.8299, 0.1547, 0.6165], ["O", 0.6822, 0.8729, 0.6167], ["O", 0.5791, 0.547, 0.7613], ["O", 0.2636, 0.5559, 0.9161], ["O", 0.8779, 0.1318, 0.8254], ["P", 0.1678, 0.0504, 0.7768], ["O", 0.551, 0.4799, 0.9618], ["O", 0.1956, 0.5929, 0.6524], ["O", 0.3384, 0.5403, 0.7573], ["O", 0.2704, 0.1373, 0.9637], ["O", 0.1027, 0.6553, 0.9305], ["O", 0.8702, 0.2864, 0.7866], ["O", 0.5797, 0.9966, 0.7084], ["O", 0.57, 0.3171, 0.7691], ["O", 0.3081, 0.0725, 0.7631], ["O", 0.4155, 0.6143, 0.8069], ["O", 0.9094, 0.9548, 0.7174], ["Si", 0.8407, 0.4415, 0.8604], ["O", 0.4624, 0.5331, 0.7116], ["Si", 0.1565, 0.3166, 0.8525], ["O", 0.6246, 0.6955, 0.9298], ["Si", 0.0123, 0.9735, 0.6515], ["O", 0.6355, 0.6157, 0.8412], ["O", 0.4707, 0.4565, 0.6138], ["O", 0.2944, 0.0939, 0.616], ["O", 0.6918, 0.3152, 0.9632], ["O", 0.2729, 0.4527, 0.8683], ["Si", 0.6491, 0.8465, 0.9355], ["P", 0.1926, 0.2018, 0.9493], ["P", 0.6686, 0.4806, 0.7695], ["O", 0.2717, 0.8491, 0.6321], ["O", 0.0185, 0.1089, 0.9632], ["O", 0.9007, 0.5977, 0.8739], ["O", 0.6455, 0.1022, 0.8351], ["O", 0.7491, 0.2352, 0.7353], ["O", 0.0544, 0.2295, 0.7118], ["O", 0.2342, 0.3426, 0.9633], ["Si", 0.433, 0.4857, 0.7431], ["O", 0.4426, 0.797, 0.7707], ["O", 0.7506, 0.0883, 0.8835], ["Si", 0.2873, 0.0005, 0.642], ["O", 0.9457, 0.2376, 0.9215], ["Si", 0.9846, 0.0984, 0.7337], ["O", 0.4624, 0.3148, 0.6861], ["Si", 0.4783, 0.0312, 0.8404], ["Si", 0.5774, 0.5321, 0.9304], ["O", 0.0744, 0.914, 0.7884], ["O", 0.6596, 0.243, 0.6843], ["O", 0.9831, 0.9611, 0.619]]}, "definitions": "The barrier for holes is the channel's valence edge less the insulator's, and that for electrons is the insulator's conduction edge less the channel's. By our own rule, the glass's valence edge passes over one filled level for every 20 anions, which in oxides usually puts it 0.2 to 0.7 eV under the highest, and with nitrogen can put it further. Its conduction edge passes over up to as many empty levels that are spread over fewer than ten atoms.", "run_times": ["r²SCAN and HSE06 on the channel's crystal (4 atoms): 11 s on 16 vCPUs (Intel Xeon).", "melt, quench and vibrations of the glass with PET-MAD, 6 runs (124 atoms): 1,257 to 6,115 s each on 4 vCPUs (AMD EPYC, Intel Xeon).", "r²SCAN relaxation of the glass in the DFT code, 6 runs (124 atoms): 129 to 330 s each on 16 vCPUs (AMD EPYC, Intel Xeon).", "levels of the glass in the DFT code, once with HSE06 and twice with dielectric-dependent PBE0, 6 runs (124 atoms): 301 to 378 s each on 16 vCPUs (AMD EPYC).", "melt and quench of the insulator on the channel with PET-MAD, 10 runs (301 atoms): 1,479 to 1,804 s each on 16 vCPUs (AMD EPYC).", "r²SCAN relaxation of the stack in the DFT code, 10 runs (391 atoms): 347 to 816 s each on 16 vCPUs (AMD EPYC, Intel Xeon)."]}